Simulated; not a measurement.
{"formula": "Sr2CdTcO6", "space_group": "P-1", "property": "Bader charges", "method": {"name": "r²SCAN, with Bader's analysis of the density", "program": "our DFT code", "known_error": "In our tests on over 100 crystals, our DFT code's and VASP's mean charges of an element differed by 0.01 e in the median, and by about 0.3 e at most, in perchlorates, where our DFT code's match a calculation with all the electrons."}, "notes": ["Sites are numbered by element in the order of the structure's list, and are given only where an element's atoms differ by 0.05 e or more.", "A Bader charge is not an oxidation state: in a salt it's usually smaller, and in an alloy it also counts how the atoms share the space.", "Our own script averages the atoms' charges, and gives any maximum of the density on a bond between two like atoms of a non-metal or metalloid to those atoms.", "Electrons between the atoms, as in an electride, count as an atom's unless the density has a maximum there.", "The remaining notes are on the crystal's structure and ground state.", "Without a U, r²SCAN can turn an insulating oxide or halide with moments into a metal.", "r²SCAN can give a metal moments that are too large, or that the real one lacks, and can choose the wrong order."], "caution": "The crystal's structure or ground state is in some doubt; see the notes after the results.", "values": {"mean_charges_e": {"Sr": 1.64, "Cd": 1.34, "Tc": 2.54, "O": -1.19}, "charges_of_unlike_sites_e": {"O1": -1.21, "O2": -1.16, "O3": -1.21}, "mean_basin_volumes_Å3": {"Sr": 16.5, "Cd": 13.4, "Tc": 8.8, "O": 13.3}}, "structure": {"cell": {"a": 5.705, "b": 5.713, "c": 5.781, "alpha": 119.05, "beta": 90.74, "gamma": 119.6}, "sites": [["Sr", "2i", 0.2496, 0.4886, 0.734], ["Cd", "1a", 0, 0, 0], ["Tc", "1f", 0.5, 0, 0.5], ["O", "2i", 0.213, 0.9949, 0.6761], ["O", "2i", 0.2867, 0.9231, 0.191], ["O", "2i", 0.3117, 0.5368, 0.3205]], "relaxed_in": "r²SCAN", "starting_structure": "a calculated one from the Alexandria database"}, "ground_state": {"method": "r²SCAN", "program": "our DFT code", "energy_above_hull_meV_per_atom": 23, "magnetic_order": "ferromagnetic", "kind_of_order_is_decided_in_this_method": false}, "notes_on_the_results": {"notes": ["The remaining notes are on the crystal's structure and ground state.", "The crystal's relaxation began in space group R-3 with 10 atoms in the primitive cell, and didn't keep that symmetry.", "The magnetic order is undecided, since the lowest states are too close to rank with confidence."]}, "run_times": {"this_property": ["Our DFT code, r²SCAN single point with Bader charges (20 atoms, 360 k-points, spin-polarised): 3.8 min on 16 vCPUs (Intel Xeon)."]}}